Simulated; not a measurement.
{"molecule": "IrOBr", "what": "How bromooxoiridium ionises, takes up an electron and breaks into ions, in the gas", "formula": "BrIrO", "about": "Each species is calculated as one molecule in vacuum, in its lowest form found. Molecules are chosen to fill series, and some have never been made.", "series": ["The ions of MOBr, in the gas", "The ions of Ir(O)X, in the gas", "The ions of IrOₙBr, in the gas", "The ions of IrOBrₙ, in the gas", "Ions by the loss of O from MOBr, in the gas", "Ions by the loss of O from Ir(O)X, in the gas", "Ions by the loss of O from IrOBrₙ, in the gas", "Ions by the loss of Br from MOBr, in the gas", "Ions by the loss of X from Ir(O)X, in the gas", "Ions by the loss of Br from IrOₙBr, in the gas", "Ions by the loss of Br from IrOBrₙ, in the gas"], "method": {"program": "PySCF 2.15.1, with density fitting. Our own code converges most of its orbitals, by direct minimisation, moves the atoms, and does some of its sums in a faster order.", "structures": "Relaxed in ωB97X-D3(BJ) and def2-TZVP (def2-SVP on C and H past 12 atoms), with core potentials beyond Kr, and with diffuse s and p functions for an anion. Differences of its forces gave the harmonic vibrations. Hirshfeld's charges and spins rest on spherical, spin-restricted Hartree–Fock atoms in their ground configurations, with fractional fillings.", "search": "A neutral's shapes, conformers and spins were searched with the learned potential OrbMol-v2, and then with DFT. Each ion was relaxed in its likely spins, first in def2-SVP, from the neutral's structure, from forms that the potential proposed and, with up to 8 atoms, from stretched and bent ones. It's the lowest form that any start reached, even if its bonds changed. Other isomers weren't searched for, and may lie lower.", "energies": "Differences of single points on those structures, with all electrons and scalar relativity (X2C), in x2c-TZVPPall with diffuse s, p and d functions (on H, x2c-TZVPall with a diffuse s). Each electronic state is the lowest found in ωB97X-D3(BJ), and the other methods start from it. Open shells are unrestricted, and so is a singlet where that was found to lower it. The main method is ωB97M-V, whose VV10 term is added after convergence, and B2GP-PLYP is a double hybrid. Each species has the spin that is lowest in ωB97M-V, unless all three other functionals put another lower. PBE0, and r²SCAN more so, tend to spread a hole or an extra electron too widely, which makes such ions too stable. An anion counts only if it holds its electron, in ωB97M-V and at its own structure, since the energy of one that doesn't depends on the basis.", "CCSD(T)": "On BHandHLYP's determinant of the same state, in x2c-QZVPPall with diffuse s to f functions (on H, x2c-TZVPPall with diffuse s and p). The empty orbitals are cut to the natural ones with fillings over about 10⁻⁴, and MP2 adds the rest. The valence is correlated, with the outer core of groups 1 to 12 and the filled d shell of groups 13 and 14. It isn't extrapolated to a complete basis.", "shared_terms": "Every method's value includes the same spin–orbit shift, from two-component X2C with Boettger's screening, in a split-valence basis, with 30% exact and 70% non-collinear Slater exchange, whose spin part is scaled where a transition metal's spin would otherwise change. In tests that scaling itself lowered a state by up to 0.14 eV (2% of an ionisation energy), and which states had it isn't recorded. The shift can also miss much of a degenerate level's lowering, which matters most in small radicals of heavy metals. Adiabatic values and thresholds are for 0 K, with the same unscaled zero-point energies. Vertical ones have none. An affinity is positive where the anion lies below the neutral.", "neutrals_whose_search_was_refined_in_PBE0-D3(BJ)_in_dft": ["IrBr"]}, "checks_against_measurements": ["On 24 measured vertical ionisation energies of transition metals' compounds (d⁰ and d¹⁰ halides and oxides, metallocenes and two carbonyls), ωB97M-V is off by a mean of 0.22 eV (2.3%), which passes the limit of 5% that was set beforehand, as do its trends. It had no case like this one, so this counts as unchecked.", "On 23 measured adiabatic ionisation energies of transition metals' compounds (small oxides, carbonyls, Cp compounds and three monofluorides), ωB97M-V is off by a mean of 0.22 eV (2.9%), which passes the limit of 5% that was set beforehand, as do its trends. It had no case like this one, so this counts as unchecked.", "On 36 measured adiabatic electron affinities of transition metals' compounds (mostly oxides and carbonyls, with only two halides), ωB97M-V is off by a mean of 0.20 eV (9.8%), which passes the limit of 12% that was set beforehand, as do its trends. It had no case like this one, so this counts as unchecked.", "On 14 measured vertical detachment energies (two thirds of them of metal halides' closed-shell anions), ωB97M-V is off by a mean of 0.13 eV (2.7%), but that is too few to judge. It gave no value for 1 more. Its mean signed error is -2.0%, and its largest is 0.22 eV. Its differences between related molecules are 17% off, and 5 of the 5 that are clearly not zero have the right sign. The other methods' mean errors are PBE0-D3(BJ) 11.1% on 14, r²SCAN-D4 15.0% on 14, B2GP-PLYP-D3(BJ) 5.4% on 14, CCSD(T) 1.2% on 14.", "On 16 measured thresholds of dissociative ionisation (of halomethanes, three hydrides and three carbonyls), ωB97M-V is off by a mean of 0.25 eV (2.1%), which passes the limit of 3% that was set beforehand, as do its trends. It had no case like this one, so this counts as unchecked.", "Vertical affinities and the other thresholds have no check of their own."], "check_of_the_search": "120 of these molecules, of up to 25 atoms, were drawn at random and calculated again from other starts, with twice the search. Of 63 main-group ones, 59 kept their ionisation energies and adiabatic affinity within 0.05 eV (about 0.5% of an ionisation energy), and in 1 a value changed by over 0.2 eV or only one search found the ion. Of 57 with a transition metal, 54 kept their ionisation energies and adiabatic affinity within 0.05 eV (about 0.5% of an ionisation energy), and in none a value changed by over 0.2 eV or only one search found the ion.", "check_in_a_second_code": "Psi4 1.11 repeated ωB97M-V's single points for 56 small molecules drawn at random, from its own first guess and with no search for the electronic state. Of 99 adiabatic ionisation energies and affinities, 88 agree within 0.02 eV (about 0.2% of an ionisation energy, or 1% of an affinity), and 9 differ by over 0.1 eV. In 8 of those Psi4's total energies are the higher, as they would be if it stopped in a higher state. The median difference is 0.3 meV. ", "doubts": ["Some of these results are doubtful; see the notes after them."], "ionisation": {"vertical_ionisation_energy": {"eV": {"ωB97M-V": 9.92, "PBE0-D3(BJ)": 9.77, "r²SCAN-D4": 9.73, "B2GP-PLYP-D3(BJ)": 9.76, "CCSD(T)": 9.86}, "agreement": "They agree on its sign, and span 0.19 eV (2% of ωB97M-V's).", "of_which_eV": {"spin–orbit": 0.21}}, "adiabatic_ionisation_energy": {"eV": {"ωB97M-V": 9.82, "PBE0-D3(BJ)": 9.68, "r²SCAN-D4": 9.63, "B2GP-PLYP-D3(BJ)": 9.92, "CCSD(T)": 9.86}, "agreement": "They agree on its sign, and span 0.29 eV (3% of ωB97M-V's).", "of_which_eV": {"zero-point": 0.01, "spin–orbit": 0.21}}, "the_ion's_relaxation_from_the_neutral's_structure_in_ωB97M-V_eV": -0.1, "the_orbital_that_is_emptied_in_ωB97M-V": {"percent_on": {"Ir 5d": 40, "Ir 6s": 39, "O 2p": 18}, "rms_radius_Å": 1.4, "without_that_electron_it_is_a": "doublet"}}, "attachment": {"vertical_electron_affinity": {"eV": {"ωB97M-V": 2.49, "PBE0-D3(BJ)": 2.46, "r²SCAN-D4": 2.35, "B2GP-PLYP-D3(BJ)": 2.23, "CCSD(T)": 2.35}, "agreement": "They agree on its sign, and span 0.26 eV (10% of ωB97M-V's).", "of_which_eV": {"spin–orbit": -0.16}}, "adiabatic_electron_affinity": {"eV": {"ωB97M-V": 2.73, "PBE0-D3(BJ)": 2.68, "r²SCAN-D4": 2.61, "B2GP-PLYP-D3(BJ)": 2.42, "CCSD(T)": 2.64}, "agreement": "They agree on its sign, and span 0.31 eV (11% of ωB97M-V's).", "of_which_eV": {"zero-point": 0.01, "spin–orbit": -0.07}}, "anion's_vertical_detachment_energy": {"eV": {"ωB97M-V": 2.84, "PBE0-D3(BJ)": 2.77, "r²SCAN-D4": 2.63, "B2GP-PLYP-D3(BJ)": 2.72, "CCSD(T)": 2.71}, "agreement": "They agree on its sign, and span 0.21 eV (7% of ωB97M-V's).", "of_which_eV": {"spin–orbit": -0.19}}, "the_ion's_relaxation_from_the_neutral's_structure_in_ωB97M-V_eV": -0.14, "the_extra_electron's_orbital_in_the_relaxed_anion_in_ωB97M-V": {"percent_on": {"Ir 5d": 57, "O 2p": 28, "Br 4p": 6, "Ir 6s": 6}, "rms_radius_Å": 1.6, "note": "One of the two states is a broken-symmetry singlet, which can make this orbital too local.", "without_that_electron_it_is_a": "singlet"}}, "breaking": {"a_threshold_is": "The least energy that an electron has to bring, for two parts at rest in their lowest forms. An ion can appear later than that, since no barrier or rate of breaking is calculated, and attachment happens only at the molecule's resonances, which aren't calculated either. A negative threshold means that the step gives out energy. To break a bond into neutrals or an ion pair, an electron usually has to excite the molecule first, which can take several eV more than the energy given. Only the breaks that are listed were calculated, and another, such as one within a ligand or the loss of H2 or HX, may need less.", "breaks": [{"parts": [{"species": "IrBr", "name": "iridium monobromide", "spins": {"IrBr": "triplet", "IrBr⁺": "quartet", "IrBr⁻": "quartet"}, "in_ωB97M-V_eV": {"adiabatic ionisation energy": 8.9, "adiabatic electron affinity": 1.83}}, {"species": "O", "name": "oxygen atom", "spins": {"O": "triplet", "O⁺": "quartet", "O⁻": "doublet"}, "in_ωB97M-V_eV": {"adiabatic ionisation energy": 13.79, "adiabatic electron affinity": 1.47}}], "thresholds": [{"bond dissociation energy at 0 K": "IrOBr → IrBr + O", "eV": {"ωB97M-V": 4.81, "PBE0-D3(BJ)": 4.97, "r²SCAN-D4": 5.47, "B2GP-PLYP-D3(BJ)": 5.48, "CCSD(T)": 5.34}, "agreement": "They agree on its sign, and span 0.67 eV (14% of ωB97M-V's).", "of_which_eV": {"zero-point": -0.07, "spin–orbit": -0.15}}, {"dissociative ionisation": "e⁻ + IrOBr → IrBr⁺ + O + 2 e⁻", "eV": {"ωB97M-V": 13.71, "PBE0-D3(BJ)": 13.77, "r²SCAN-D4": 14.25, "B2GP-PLYP-D3(BJ)": 14.32, "CCSD(T)": 14.15}, "agreement": "They agree on its sign, and span 0.61 eV (4% of ωB97M-V's).", "of_which_eV": {"zero-point": -0.07, "spin–orbit": -0.07}, "dissociation_energy_of_IrOBr⁺_into_these_in_ωB97M-V_eV": 3.89}, {"dissociative ionisation": "e⁻ + IrOBr → IrBr + O⁺ + 2 e⁻", "eV": {"ωB97M-V": 18.59, "PBE0-D3(BJ)": 18.79, "r²SCAN-D4": 19.16, "B2GP-PLYP-D3(BJ)": 19.12, "CCSD(T)": 18.85}, "agreement": "They agree on its sign, and span 0.57 eV (3% of ωB97M-V's).", "of_which_eV": {"zero-point": -0.07, "spin–orbit": -0.15}, "dissociation_energy_of_IrOBr⁺_into_these_in_ωB97M-V_eV": 8.77}, {"dissociative attachment": "e⁻ + IrOBr → IrBr⁻ + O", "eV": {"ωB97M-V": 2.98, "PBE0-D3(BJ)": 3.05, "r²SCAN-D4": 3.44, "B2GP-PLYP-D3(BJ)": 3.54, "CCSD(T)": 3.29}, "agreement": "They agree on its sign, and span 0.56 eV (19% of ωB97M-V's).", "of_which_eV": {"zero-point": -0.08, "spin–orbit": -0.04}, "dissociation_energy_of_IrOBr⁻_into_these_in_ωB97M-V_eV": 5.71}, {"dissociative attachment": "e⁻ + IrOBr → IrBr + O⁻", "eV": {"ωB97M-V": 3.34, "PBE0-D3(BJ)": 3.6, "r²SCAN-D4": 3.98, "B2GP-PLYP-D3(BJ)": 4.1, "CCSD(T)": 3.95}, "agreement": "They agree on its sign, and span 0.76 eV (23% of ωB97M-V's).", "of_which_eV": {"zero-point": -0.07, "spin–orbit": -0.15}, "dissociation_energy_of_IrOBr⁻_into_these_in_ωB97M-V_eV": 6.07}, {"ion pair": "e⁻ + IrOBr → IrBr⁺ + O⁻ + e⁻", "eV": {"ωB97M-V": 12.24, "PBE0-D3(BJ)": 12.4, "r²SCAN-D4": 12.76, "B2GP-PLYP-D3(BJ)": 12.94, "CCSD(T)": 12.76}, "agreement": "They agree on its sign, and span 0.70 eV (6% of ωB97M-V's).", "of_which_eV": {"zero-point": -0.07, "spin–orbit": -0.07}}]}, {"parts": [{"species": "IrO", "name": "iridium monoxide", "spins": {"IrO": "quartet", "IrO⁺": "quintet", "IrO⁻": "triplet"}, "in_ωB97M-V_eV": {"adiabatic ionisation energy": 9.36, "adiabatic electron affinity": 1.89}}, {"species": "Br", "name": "bromine atom", "spins": {"Br": "doublet", "Br⁺": "triplet", "Br⁻": "singlet"}, "in_ωB97M-V_eV": {"adiabatic ionisation energy": 11.71, "adiabatic electron affinity": 3.23}}], "thresholds": [{"bond dissociation energy at 0 K": "IrOBr → IrO + Br", "eV": {"ωB97M-V": 3.31, "PBE0-D3(BJ)": 3.43, "r²SCAN-D4": 3.77, "B2GP-PLYP-D3(BJ)": 3.7, "CCSD(T)": 3.7}, "agreement": "They agree on its sign, and span 0.46 eV (14% of ωB97M-V's).", "of_which_eV": {"zero-point": -0.03, "spin–orbit": -0.18}}, {"dissociative ionisation": "e⁻ + IrOBr → IrO⁺ + Br + 2 e⁻", "eV": {"ωB97M-V": 12.67, "PBE0-D3(BJ)": 12.7, "r²SCAN-D4": 12.91, "B2GP-PLYP-D3(BJ)": 13.16, "CCSD(T)": 12.97}, "agreement": "They agree on its sign, and span 0.49 eV (4% of ωB97M-V's).", "of_which_eV": {"zero-point": -0.03, "spin–orbit": -0.12}, "dissociation_energy_of_IrOBr⁺_into_these_in_ωB97M-V_eV": 2.86}, {"dissociative ionisation": "e⁻ + IrOBr → IrO + Br⁺ + 2 e⁻", "eV": {"ωB97M-V": 15.02, "PBE0-D3(BJ)": 15.18, "r²SCAN-D4": 15.58, "B2GP-PLYP-D3(BJ)": 15.37, "CCSD(T)": 15.38}, "agreement": "They agree on its sign, and span 0.56 eV (4% of ωB97M-V's).", "of_which_eV": {"zero-point": -0.03, "spin–orbit": -0.24}, "dissociation_energy_of_IrOBr⁺_into_these_in_ωB97M-V_eV": 5.2}, {"dissociative attachment": "e⁻ + IrOBr → IrO⁻ + Br", "eV": {"ωB97M-V": 1.42, "PBE0-D3(BJ)": 1.46, "r²SCAN-D4": 1.55, "B2GP-PLYP-D3(BJ)": 1.68, "CCSD(T)": 1.51}, "agreement": "They agree on its sign, and span 0.26 eV (18% of ωB97M-V's).", "of_which_eV": {"zero-point": -0.03, "spin–orbit": 0.06}, "dissociation_energy_of_IrOBr⁻_into_these_in_ωB97M-V_eV": 4.15}, {"dissociative attachment": "e⁻ + IrOBr → IrO + Br⁻", "eV": {"ωB97M-V": 0.08, "PBE0-D3(BJ)": 0.16, "r²SCAN-D4": 0.44, "B2GP-PLYP-D3(BJ)": 0.46, "CCSD(T)": 0.44}, "agreement": "They agree on its sign, and span 0.38 eV (475% of ωB97M-V's).", "of_which_eV": {"zero-point": -0.03, "spin–orbit": -0.03}, "dissociation_energy_of_IrOBr⁻_into_these_in_ωB97M-V_eV": 2.81}, {"ion pair": "e⁻ + IrOBr → IrO⁺ + Br⁻ + e⁻", "eV": {"ωB97M-V": 9.44, "PBE0-D3(BJ)": 9.44, "r²SCAN-D4": 9.59, "B2GP-PLYP-D3(BJ)": 9.93, "CCSD(T)": 9.71}, "agreement": "They agree on its sign, and span 0.49 eV (5% of ωB97M-V's).", "of_which_eV": {"zero-point": -0.03, "spin–orbit": 0.03}}]}], "notes": ["In ωB97M-V the lowest dissociative ionisation here is e⁻ + IrOBr → IrO⁺ + Br + 2 e⁻, at 12.67 eV. It's the lowest in the other methods too.", "In ωB97M-V the lowest dissociative attachment here is e⁻ + IrOBr → IrO + Br⁻, at 0.08 eV. It's the lowest in the other methods too."]}, "structures": [{"species": "IrOBr", "spin": "singlet", "⟨S²⟩_in_ωB97M-V": 0.1, "spins_relaxed": ["singlet", "triplet", "quintet"], "electronic_energies_of_other_low_spins_over_this_one_eV": {"triplet": {"ωB97M-V": 0.19, "PBE0-D3(BJ)": 0.17, "r²SCAN-D4": 0.26, "B2GP-PLYP-D3(BJ)": 0.46}}, "starts_relaxed": {"by the learned potential": 30, "by DFT": 15}, "in_ωB97X-D3(BJ)": {"parts": [{"part": "Ir", "count": 1, "Hirshfeld_charge_e": 0.22, "Hirshfeld_spin": 0.0}, {"part": "O", "count": 1, "distances_Å": {"Ir–O": 1.655}, "Hirshfeld_charge_e": -0.16, "Hirshfeld_spin": 0.0}, {"part": "Br", "count": 1, "distances_Å": {"Ir–Br": 2.291}, "Hirshfeld_charge_e": -0.06, "Hirshfeld_spin": 0.0}], "angles_degrees": {"Br–Ir–O": [152]}, "zero_point_energy_eV": 0.09, "harmonic_wavenumbers_cm⁻¹": "109 290 1059", "atoms_Å": "Ir 0.000 0.000 0.000; O 1.633 -0.220 0.159; Br -1.871 0.372 -1.269"}}, {"species": "IrOBr⁺", "spin": "doublet", "⟨S²⟩_in_ωB97M-V": 0.81, "spins_relaxed": ["doublet", "quartet", "sextet"], "electronic_energies_of_other_low_spins_over_this_one_eV": {"quartet": {"ωB97M-V": 0.31, "PBE0-D3(BJ)": 0.21, "r²SCAN-D4": 0.17, "B2GP-PLYP-D3(BJ)": 0.38}}, "starts_relaxed": {"by the learned potential": 44, "by DFT": 17}, "in_ωB97X-D3(BJ)": {"parts": [{"part": "Ir", "count": 1, "Hirshfeld_charge_e": 0.73, "Hirshfeld_spin": 0.78}, {"part": "O", "count": 1, "distances_Å": {"Ir–O": 1.625}, "Hirshfeld_charge_e": 0.01, "Hirshfeld_spin": 0.34}, {"part": "Br", "count": 1, "distances_Å": {"Ir–Br": 2.243}, "Hirshfeld_charge_e": 0.26, "Hirshfeld_spin": -0.12}], "angles_degrees": {"Br–Ir–O": [138]}, "zero_point_energy_eV": 0.096, "harmonic_wavenumbers_cm⁻¹": "110 339 1103", "atoms_Å": "Ir 0.000 0.000 0.000; O 1.607 -0.230 -0.078; Br -1.715 0.275 -1.418"}}, {"species": "IrOBr⁻", "spin": "doublet", "⟨S²⟩_in_ωB97M-V": 0.78, "spins_relaxed": ["doublet", "quartet"], "electronic_energies_of_other_low_spins_over_this_one_eV": {"quartet": {"ωB97M-V": 0.02, "PBE0-D3(BJ)": 0.05, "r²SCAN-D4": 0.06, "B2GP-PLYP-D3(BJ)": 0.11}}, "starts_relaxed": {"by the learned potential": 44, "by DFT": 16}, "in_ωB97X-D3(BJ)": {"parts": [{"part": "Ir", "count": 1, "Hirshfeld_charge_e": -0.24, "Hirshfeld_spin": 0.64}, {"part": "O", "count": 1, "distances_Å": {"Ir–O": 1.708}, "Hirshfeld_charge_e": -0.38, "Hirshfeld_spin": 0.3}, {"part": "Br", "count": 1, "distances_Å": {"Ir–Br": 2.4}, "Hirshfeld_charge_e": -0.38, "Hirshfeld_spin": 0.06}], "angles_degrees": {"Br–Ir–O": [153]}, "zero_point_energy_eV": 0.081, "harmonic_wavenumbers_cm⁻¹": "101 237 964", "atoms_Å": "Ir 0.000 0.000 0.000; O 1.679 -0.254 0.190; Br -1.964 0.394 -1.322"}}], "notes_on_the_results": {"doubts": ["ωB97M-V is 0.61 eV from CCSD(T) for e⁻ + IrOBr → IrBr + O⁻ (and over 0.35 eV for 6 more thresholds), so the main value is unsure.", "CCSD(T) is unsure, since its triples move it by 0.85 eV for e⁻ + IrOBr → IrBr + O⁺ + 2 e⁻ (and over 0.6 eV for 6 more thresholds).", "In the reference determinant of CCSD(T), IrOBr is a mixture of spins (⟨S²⟩ is 0.41, against 0.00 for a pure singlet), which makes CCSD(T) less sure.", "In the reference determinant of CCSD(T), IrOBr⁺ is a mixture of spins (⟨S²⟩ is 0.95, against 0.75 for a pure doublet), which makes CCSD(T) and B2GP-PLYP-D3(BJ) less sure.", "The quartet of IrOBr⁻ lies too close to its doublet to be sure of its spin.", "In the reference determinant of CCSD(T), IrOBr⁻ is a mixture of spins (⟨S²⟩ is 0.90, against 0.75 for a pure doublet), which makes CCSD(T) and B2GP-PLYP-D3(BJ) less sure.", "The doublet of IrBr⁻ lies too close to its quartet to be sure of its spin.", "The methods disagree on the spin of IrO: the doublet is lower in r²SCAN-D4, by up to 0.04 eV. The relaxed IrO is taken as the quartet in every method.", "In the reference determinant of CCSD(T), IrOBr⁺ at the neutral's structure is a mixture of spins (⟨S²⟩ is 0.92, against 0.75 for a pure doublet), which makes CCSD(T) less sure.", "In ωB97M-V, IrOBr at the anion's structure is a mixture of spins (⟨S²⟩ is 0.47, against 0.00 for a pure singlet), and no energy is corrected for that.", "In B2GP-PLYP-D3(BJ) the adiabatic ionisation energy is above the vertical one, by up to 0.16 eV in electronic energy, which a method's own lowest structures and states couldn't give. These are single points on ωB97X-D3(BJ)'s, so at least one of the two values is poor there."]}, "run_times": ["search over shapes, conformers and spins, with the learned potential OrbMol-v2, 2 runs (2 to 3 atoms): 9 to 20 s each on 4 vCPUs (AMD EPYC).", "ωB97X-D3(BJ) relaxations of a neutral species, with its vibrations, and its single points in four functionals and with spin–orbit coupling, and its ions at that structure, its Hartree–Fock orbitals and its dipole in small fields, in PySCF, 5 runs (1 to 3 atoms): 18 to 1,392 s each on 4 vCPUs (AMD EPYC).", "CCSD(T) in a quadruple-zeta basis, in PySCF, 12 runs (2 to 3 atoms): 106 to 510 s each on 8 vCPUs (AMD EPYC, Intel Xeon).", "search over the ions' shapes, conformers and spins, with the learned potential OrbMol-v2 (3 atoms): 22 s on 4 vCPUs (AMD EPYC).", "ωB97X-D3(BJ) relaxations of a cation, with its vibrations, and its single points in four functionals and with spin–orbit coupling, in PySCF, 5 runs (1 to 3 atoms): 7 to 832 s each on 4 vCPUs (AMD EPYC).", "ωB97X-D3(BJ) relaxations of an anion, with its vibrations, and its single points in four functionals and with spin–orbit coupling, in PySCF, 5 runs (1 to 3 atoms): 10 to 1,123 s each on 4 vCPUs (AMD EPYC).", "CCSD(T) in a quadruple-zeta basis, in PySCF, 6 runs (1 atoms): 5 to 16 s each on 4 vCPUs (AMD EPYC).", "a repeat of two charges' ωB97M-V single points, for the orbital between them, in PySCF, 3 runs (3 atoms): 53 to 97 s each on 4 vCPUs (AMD EPYC)."]}